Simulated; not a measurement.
{"fragment": "H2O", "formula": "H2O", "covered_by": "OH*, 8 in the cell, or 5.1 a nm²", "face": "IrSi(011)", "about": "Part of a network of reactions for the thermal atomic layer deposition of IrSi on itself. The slab was cut from the crystal at rev-vdW-DF2's lattice (a = 5.556, b = 3.295, c = 6.265 Å), and is 7.4 Å thick, with its lowest 50% of atoms held and Si outermost. In rev-vdW-DF2 it had the lowest surface energy, by only 1 to 3%, of 38 endings of 9 low-index faces that aren't polar, each in its smallest cell, at chemical potentials midway between those of the film's equilibria with its two neighbouring solids. In rev-vdW-DF2's tests of this slab with Cl, CO and an adatom, a finer k-mesh than the energies' moved an energy of adsorption by up to 0.03 eV (1.6%), and more held layers by 0.07 eV (4.1%), where the percentages are of those energies' mean size.", "method": "Plane-wave PAW DFT in our DFT code. rev-vdW-DF2 made the structures and vibrations, from starts that learned potentials proposed, and r²SCAN+rVV10, optB88-vdW and RPBE are single points on those structures. optB88-vdW is close kin to rev-vdW-DF2, so their agreement shows little. RPBE has no dispersion, so it binds large fragments too weakly, to the slab and to each other. A star marks what is adsorbed. Energies are electronic, with no zero-point energy unless they say so. PET-MAD ran with D3 dispersion. The slab is Ir48Si48, with its lowest 48 atoms held, in a cell of 1.57 nm² by 22.5 Å, with a dipole correction. Its k-mesh is 2×2 shifted for structures and 2×2 shifted for energies, which are extrapolated from a Gaussian smearing of 0.2 eV. Each energy had a search for lower electronic states. rev-vdW-DF2's also tested for a magnet, and the other methods have spin only where it found one. In a bond or a structure the slab's atoms are marked (s) and the layer's (l), and z is from the slab's highest atom under the layer alone. Atoms count as bonded within 1.22 times the sum of their covalent radii plus 0.1 Å, and hollows of different stacking aren't told apart. Wavenumbers are with the slab held still, so by the reduced mass the stretch of a bond to one of its atoms is too low, by up to about half where that atom is much the lighter. The layer is held still too, so the stretch of a heavy atom's bond to one of its light atoms can be several times too low. The layer's copies are spectators, and whatever the equation names is added to them. Every structure has that same count, which stay whole on the slab but are arranged anew, and its energy is taken against the layer alone, as its own search arranged it, which needn't be the lowest way. What is added can squeeze the spectators into the rest of a small cell, which can cost more than on a wide face at this coverage. Only a metal atom that is added, bare or in a complex, may bond to spectators, and not if one of its ligands is their like. Any other bond to one counts as another species, and so as another step. Whether such a layer would form, or last at a process's temperature, isn't tested here.", "the_layer_alone_in_rev-vdW-DF2": {"copies_by_their_bonds": {"O to 1 Si": 8}}, "known_errors": ["Against 9 binding energies of H, O and small molecules on Ru, Rh and Ir, derived from measurements, the mean absolute error was 0.33 eV (29% of the mean size) in rev-vdW-DF2, 0.49 (43%) in r²SCAN+rVV10, 0.33 (29%) in optB88-vdW and 0.29 (25%) in RPBE. In rev-vdW-DF2, all of them were too strong. RPBE's error is mostly that of NH₃ and two alkanes, which it binds too weakly or not at all. In rev-vdW-DF2, 7 differences between them of over 0.2 eV (0.61 on average) were 25% off, and 100% had the right sign. So rev-vdW-DF2 missed our pass mark (0.2 eV and 25%, with differences under 50% off and 85% right in sign). Trends between faces are barely tested. No measured case had a halogen, a precursor or a large ligand, or was on Mo or a compound.", "That check is of clean faces. Among spectators only two values were checked, water's binding among O on Ru and CO's barrier to burning among O on Rh (with 0.44 of a layer, against the measured 0.5), and the mean absolute error was 0.18 eV (20% of the mean size) in rev-vdW-DF2, 0.33 (37%) in r²SCAN+rVV10, 0.18 (21%) in optB88-vdW and 0.27 (30%) in RPBE. These are too few for a pass.", "A lower arrangement may exist. A fragment that is no step's reactant has seldom had such a start.", "Of 161 random states and tops on covered faces, a search twice as long from another seed found one lower by over 0.1 eV for 29 (18%), by 1.12 eV at most, and only a higher one for 25. It found one for 1 of the 2 that had none.", "In 14 random cases with no spin in the narrower cells, VASP's r²SCAN+rVV10 gave the saddles' heights over their two ends within 0.008 eV of this program's on average (1.0% of their mean size), and 0.04 eV at worst."], "search": "The learned potential PET-MAD relaxed 64 starts, and then 32 changes to the lowest. Some were set aside, as it bonded to a spectator (6 starts); a spectator rose out of contact with the slab (1 start). Another learned potential relaxed the lowest again. DFT relaxed 4 of the proposed structures.", "reaction": "H2O(g) → H2O*", "its_energy_eV": {"covered": {"rev-vdW-DF2": -0.71, "r²SCAN+rVV10": -0.79, "optB88-vdW": -0.74, "RPBE": -0.19, "range": "0.60 eV, 99% of their mean size (0.08 eV without RPBE)", "signs": "agree"}, "clean": {"rev-vdW-DF2": -0.73, "r²SCAN+rVV10": -0.92, "optB88-vdW": -0.68, "RPBE": -0.33}}, "rise_from_the_clean_face_eV": {"rev-vdW-DF2": 0.02, "r²SCAN+rVV10": 0.13, "optB88-vdW": -0.06, "RPBE": 0.14, "range": "0.20 eV, of values near zero (0.19 eV without RPBE)", "signs": "differ"}, "in_rev-vdW-DF2": {"bonded": "no bond to the slab", "bonded_on_the_clean_face": "O to 1 Si", "bonds_to_the_slab_Å": "none, and the nearest contact is 2.57 Å", "own_bonds_Å": {"O1–H2": 0.99, "O1–H3": 0.98}, "bader_charge_e": 0.04, "bader_charges_e": {"O1": -1.15, "H2": 0.59, "H3": 0.59}, "work_function_eV": {"the_layer_alone": 4.98, "with_it": 4.9}, "wavenumbers_cm-1": "124 174 189 509 653 737 1556 3392 3494", "to_the_nearest_spectators_Å": ["H2–O(l) 1.90", "O1–H(l) 2.03", "H3–O(l) 2.07"], "structure_Å": "O1 0.00 0.00 1.71; H2 0.20 -0.93 1.97; H3 -0.97 0.14 1.78; O(l) 1.30 -2.45 1.68; H(l) 1.74 0.99 2.05; O(l) -2.99 0.55 1.63"}, "notes": ["H2O* is bound differently on the clean face (O to 1 Si), so the two faces' values are of unlike states."], "run_times": ["a search for a fragment's layers with the learned potential PET-MAD (152 atoms): 7,914 s on 16 vCPUs (AMD EPYC).", "anneals by molecular dynamics, and relaxations with a learned potential, and not DFT (112 atoms): 119 s on one shared H100.", "relaxations with a learned potential, and not DFT, 2 runs (112 to 115 atoms): 2 to 4 s each on one shared H100.", "rev-vdW-DF2 relaxation of a slab in our DFT code, 8 runs (112 to 115 atoms): 109 to 252 s each on 16 vCPUs (AMD EPYC, Intel Xeon).", "rev-vdW-DF2 single point on a slab in our DFT code, with a search for lower electronic states, 4 runs (112 to 115 atoms): 70 to 432 s each on 16 vCPUs (AMD EPYC, Intel Xeon).", "a search for a fragment's poses with the learned potential PET-MAD (99 atoms): 158 s on 16 vCPUs (AMD EPYC).", "a search for a fragment's poses among spectators with the learned potential PET-MAD (115 atoms): 580 s on 16 vCPUs (Intel Xeon).", "r²SCAN+rVV10 single point on a slab in our DFT code, with a search for lower electronic states, 2 runs (112 to 115 atoms): 152 to 155 s each on 16 vCPUs (AMD EPYC).", "optB88-vdW single point on a slab in our DFT code, with a search for lower electronic states, 2 runs (112 to 115 atoms): 56 to 70 s each on 16 vCPUs (AMD EPYC, Intel Xeon).", "RPBE single point on a slab in our DFT code, with a search for lower electronic states, 2 runs (112 to 115 atoms): 30 to 108 s each on 16 vCPUs (AMD EPYC, Intel Xeon).", "rev-vdW-DF2 force constants of an adsorbate by finite differences in our DFT code (115 atoms): 402 s on 16 vCPUs (AMD EPYC)."]}